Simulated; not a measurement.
{"formula": "K2TlInBr6", "space_group": "R3", "property": "orbital make-up of the electronic states", "method": {"name": "r²SCAN+rVV10, with Löwdin's projections of the states", "program": "our DFT code", "known_error": "In our tests on 61 crystals, our DFT code and VASP agreed within 0.05 eV on a centre and 1 point on a share nine times in ten, but another choice of orbitals often changes a share by 10 to 60% of itself, and typically moves a centre by 0.1 eV, or by 0.3 for an early metal's d and 0.7 for a metal's p."}, "notes": ["Our DFT code projects the states on free atoms' orbitals, made orthogonal by Löwdin's method, and our own script averages over energy, so counts and shares are approximate.", "A shell's centre is the mean energy of the middle 80% of its filled states, over all its element's atoms, and its marks are the means around their 10% and 90% points. Its count includes its share of the bonds, so a formally empty shell has one too.", "Energies are from the valence-band top, and states are counted down to −17 eV. A shell may have gaps between its marks, so its centre is a mean and needn't be a level. Weight in a distant band can pull a mark far out, and the centre too.", "The shares of the highest filled and the lowest empty state are means over any states that are degenerate with them. Those within 0.3 eV can differ, since a flatter band nearby can outweigh that state.", "The rest of the states lies in shells that aren't named, such as most elements' outer s, or in no orbital, as between the atoms. Most metals' empty p shells aren't projected on, so their neighbours' counts and shares take in part of that weight.", "These states are calculated without spin–orbit coupling, which would split Br 4p, In 5p and Tl 6p.", "The remaining notes are on the crystal's structure and ground state.", "Without spin–orbit coupling, the gap in r²SCAN+rVV10 of a halide of Tl or Pb is typically about 10% too narrow."], "values": {"filled_shells": {"K 3p": {"electrons_per_atom": 6.0, "centre_eV": -12.43, "lower_mark_eV": -12.5, "upper_mark_eV": -12.4}, "Tl 6s": {"electrons_per_atom": 1.9, "centre_eV": -3.32, "lower_mark_eV": -5.0, "upper_mark_eV": -0.1}, "Tl 6p": {"electrons_per_atom": 0.9, "centre_eV": null, "lower_mark_eV": null, "upper_mark_eV": -1.3}, "In 5s": {"electrons_per_atom": 0.9, "centre_eV": -5.91, "lower_mark_eV": -13.6, "upper_mark_eV": -4.2}, "In 5p": {"electrons_per_atom": 1.5, "centre_eV": null, "lower_mark_eV": null, "upper_mark_eV": -2.4}, "Br 4p": {"electrons_per_atom": 5.5, "centre_eV": -1.57, "lower_mark_eV": -3.3, "upper_mark_eV": -0.8}}, "shares_within_0.3_eV_of_the_valence_band_top_percent": {"Br 4p": 72, "Tl 6s": 24, "In 5p": 1, "In 5s": 1, "the rest": 2}, "shares_within_0.3_eV_of_the_conduction_band_bottom_percent": {"In 5s": 41, "Br 4p": 32, "Tl 6p": 16, "the rest": 10}, "shares_of_the_highest_filled_state_percent": {"Br 4p": 71, "Tl 6s": 27, "the rest": 2}, "shares_of_the_lowest_empty_state_percent": {"In 5s": 41, "Br 4p": 29, "Tl 6p": 21, "the rest": 9}}, "structure": {"cell": {"a": 7.972, "c": 19.447}, "sites": [["K", "3a", 0, 0, 0], ["K", "3a", 0, 0, 0.486], ["Tl", "3a", 0, 0, 0.2109], ["In", "3a", 0, 0, 0.703], ["Br", "9b", 0.032, 0.4133, 0.4458], ["Br", "9b", 0.0778, 0.6968, 0.2863]], "relaxed_in": "r²SCAN+rVV10", "starting_structure": "a calculated one from the Alexandria database"}, "ground_state": {"method": "r²SCAN+rVV10", "program": "our DFT code", "energy_above_hull_meV_per_atom": 33, "magnetic_order": "none"}, "notes_on_the_results": {"notes": ["Part of Tl 6p lies far down, among the s bands, which pull its lower mark down to −14.1 eV, and can pull its centre too, which comes out at −4.19 eV, so neither is given as a value.", "Part of In 5p lies far down, among the s bands, which pull its lower mark down to −14.0 eV, and can pull its centre too, which comes out at −6.43 eV, so neither is given as a value.", "The highest energy at which K 3p holds most of the states is −12.31 eV, and the next band begins 2.40 eV above that."]}, "run_times": {"this_property": ["Our DFT code, r²SCAN+rVV10 single point with density of states (10 atoms, 4×4×4 k-mesh, 9×9×9 k-mesh for the density of states): 60 s on 16 vCPUs (Intel Xeon)."]}}